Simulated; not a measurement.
{"formula": "LiVH4P4O14", "space_group": "P-1", "property": "electric field gradients and quadrupole couplings", "method": {"name": "r²SCAN+U+rVV10 (U = 1 eV on V)", "program": "dft", "known_error": "In our tests on 74 crystals, none a known magnet or with a U, 83 quadrupole couplings lay typically 10% from the measured ones, but small ones can be far off, and in four salts with nearly degenerate d orbitals Fe's Mössbauer splittings were mostly 1.6 to 3 times too large."}, "notes": ["The gradients are for atoms at rest. Vzz is the tensor's principal value of largest size. A coupling is the size of eQVzz/h, for the isotope's tabulated quadrupole moment Q (Stone, IAEA, INDC(NDS)-0833, 2021). A site's number counts its element's sites in the structure's order.", "The gradients are those of the magnetic state, whose order, uneven filling of the orbitals or slight distortion can give a site a gradient or an asymmetry that the structure's symmetry forbids. Where it makes a site's atoms differ, the largest is given. An NQR line leaves out the hyperfine field of that order, which would split it.", "Our tests had no ²H. Where water or a CH₃, NH₃ or NH₄ group turns, a measured coupling is an average, and can be far smaller.", "The remaining notes are on the crystal's structure and ground state.", "In our tests on oxides, the gap in r²SCAN with a U missed measured ones by 0.5 eV on average, and was about as often too wide as too narrow.", "r²SCAN+U+rVV10 can choose the wrong magnetic order, or give one to a crystal that really has none."], "caution": "Some of these results are doubtful; see the notes after them.", "structure": {"cell": {"a": 5.303, "b": 6.994, "c": 7.504, "alpha": 87.26, "beta": 80.33, "gamma": 65.51}, "sites": [["Li", "1a", 0, 0, 0], ["V", "1c", 0, 0.5, 0], ["H", "2i", 0.0415, 0.8189, 0.445], ["H", "2i", 0.3334, 0.0585, 0.6735], ["P", "2i", 0.3332, 0.2468, 0.3174], ["P", "2i", 0.3647, 0.6577, 0.226], ["O", "2i", 0.1246, 0.2922, 0.1891], ["O", "2i", 0.1692, 0.695, 0.0887], ["O", "2i", 0.2254, 0.2159, 0.5085], ["O", "2i", 0.2249, 0.8233, 0.3827], ["O", "2i", 0.3585, 0.3365, 0.848], ["O", "2i", 0.4254, 0.4366, 0.3155], ["O", "2i", 0.3818, 0.9395, 0.7597]], "relaxed_in": "r²SCAN+U+rVV10 (U = 1 eV on V)", "starting_structure": "a calculated one from the Materials Project"}, "values": {"sites": {"Li": {"Vzz_1e21_V_per_m2": -0.24, "asymmetry": 0.92, "isotope": "7Li", "quadrupole_coupling_size_MHz": 0.228, "highest_NQR_line_MHz": 0.129}, "V": {"Vzz_1e21_V_per_m2": -6.01, "asymmetry": 0.39, "Vzz_axis": "towards a neighbouring O", "isotope": "51V", "quadrupole_coupling_size_MHz": 7.55, "highest_NQR_line_MHz": 1.59}, "H1": {"Vzz_1e21_V_per_m2": 2.25, "asymmetry": 0.12, "isotope": "2H", "quadrupole_coupling_size_MHz": 0.156, "highest_NQR_line_MHz": 0.121}, "H2": {"Vzz_1e21_V_per_m2": 2.72, "asymmetry": 0.16, "isotope": "2H", "quadrupole_coupling_size_MHz": 0.188, "highest_NQR_line_MHz": 0.149}, "P1": {"Vzz_1e21_V_per_m2": 5.31, "asymmetry": 0.84}, "P2": {"Vzz_1e21_V_per_m2": 5.28, "asymmetry": 0.48}, "O1": {"Vzz_1e21_V_per_m2": 8.95, "asymmetry": 0.25, "isotope": "17O", "quadrupole_coupling_size_MHz": 5.54, "highest_NQR_line_MHz": 1.64}, "O2": {"Vzz_1e21_V_per_m2": 8.7, "asymmetry": 0.55, "isotope": "17O", "quadrupole_coupling_size_MHz": 5.38, "highest_NQR_line_MHz": 1.53}, "O3": {"Vzz_1e21_V_per_m2": 8.89, "asymmetry": 0.17, "isotope": "17O", "quadrupole_coupling_size_MHz": 5.5, "highest_NQR_line_MHz": 1.64}, "O4": {"Vzz_1e21_V_per_m2": 10.9, "asymmetry": 0.81, "isotope": "17O", "quadrupole_coupling_size_MHz": 6.73, "highest_NQR_line_MHz": 1.84}, "O5": {"Vzz_1e21_V_per_m2": 9.32, "asymmetry": 0.09, "isotope": "17O", "quadrupole_coupling_size_MHz": 5.77, "highest_NQR_line_MHz": 1.73}, "O6": {"Vzz_1e21_V_per_m2": 13.9, "asymmetry": 0.26, "isotope": "17O", "quadrupole_coupling_size_MHz": 8.58, "highest_NQR_line_MHz": 2.54}, "O7": {"Vzz_1e21_V_per_m2": -11.5, "asymmetry": 0.98, "isotope": "17O", "quadrupole_coupling_size_MHz": 7.14, "highest_NQR_line_MHz": 1.89}}}, "ground_state": {"method": "r²SCAN+U+rVV10", "program": "dft", "energy_above_hull_meV_per_atom": 13, "magnetic_order": "antiferromagnetic"}, "notes_on_the_results": {"notes": ["By Löwdin's projections, V's d orbitals hold 3.16 electrons, and dxy + dx²−y² − (dxz + dyz)/2 − dz² is −0.67, with z along the axis of Vzz. These counts move charge from anions to cations, so they compare only between sites with like neighbours, and to about 0.03 electron. A positive imbalance makes Vzz more positive, but uneven p orbitals, which aren't counted, often outweigh it.", "Where the asymmetry is near 1, Vzz's sign and axis say little.", "The remaining notes are on the crystal's structure and ground state.", "The crystal's relaxation moved far from the starting structure.", "The electrons with a U may settle in several states, and this is the lowest that a search found in this cell."]}, "run_times": {"this_property": ["r²SCAN+U+rVV10 single point with electric field gradients (48 atoms, 96 k-points, spin-polarised): 87 s on 16 vCPUs (Intel Xeon).", "r²SCAN+U+rVV10 single point (48 atoms, 96 k-points, spin-polarised): 66 s on 16 vCPUs (AMD EPYC).", "Together these used 41 vCPU-minutes."]}}